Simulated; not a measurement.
{"material": "P6₃/mmc Ti₂AlC(0001) on P4₂/nmc Nb₄O₅(101)", "family": "joints between two conductors", "design": {"substrate": "Nb4O5", "film": "Ti2AlC", "fit": 1}, "method": "One abrupt interface between two stoichiometric slabs in vacuum, at 0 K, with the film strained to the substrate. Indices are on the axes of each space group's standard setting. Each crystal was relaxed beforehand in r²SCAN+rVV10 in VASP. The learned potential PET-MAD ranked its faces and endings, and with D3 chose the arrangement, and but for magnetic metals and some other magnets set the film's thinning and inner displacements and each slab's far face, which DFT holds as they are. r²SCAN+rVV10 in our DFT code (PAW, 480 eV, dipole correction) relaxed up to 6 Å on each side of the interface, and the same atoms of each slab alone, for up to three pairs of endings. The values are those of the pair with the highest work of separation less the cost of its two cuts, which is the potential's less what the bare slabs gain in DFT.", "check_against_measurements": {"summary": "The works were compared with published values for 30 pairs. The 6 pairs of solid elements, whose values rest on estimated surface energies, were 0.27 J/m² off (root mean square), but the 24 of a metal on a carbide, nitride or boride, mostly measured as liquid drops and then raised by 28% (the median by which the solid metals' calculated surface energies exceed their liquids' measured surface tensions), were 1.3 J/m² too high on average, and their differences hardly beat predicting none (1.15 against 1.26 J/m²). The work functions of 41 faces, nearly all of elements, were 0.31 eV off, and 0.11 eV too low on average. Works between other compounds, and the distance, are unchecked. About a fifth of the library was added after this comparison: most of its magnets, ordered alloys and semimetals, every crystal of over 24 atoms, and those with Pr, Nd or a noble gas.", "properties": {"work of separation": {"bar": "missed, with an error in a change of 1.18 J/m², against a bar of 0.45 and 1.44 for predicting no change", "least_change_taken_as_resolved": "1.45 J/m²"}, "contact potential": {"bar": "missed, with an error in a change of 0.41 eV, against a bar of 0.30 and 0.82 for predicting no change", "least_change_taken_as_resolved": "0.45 eV"}}}, "warnings": ["Nothing tests how far the two crystals would react in time, or whether this interface could be grown. Other faces, endings or oxygen contents can give very different values."], "substrate": {"formula": "Nb4O5", "space_group": "P4_2/nmc", "lattice_lengths_A": [6.645, 6.645, 4.8], "face": "(101)", "cells_in_the_ending": 1, "outer_planes_before_relaxing": "Nb, O₄ at 0.8 Å, Nb₂ at 1.1 Å, Nb at 1.6 Å (the cut goes through a plane of Nb₂, and leaves it partly filled, with Nb)", "on_the_relaxed_bare_face": "each element's outermost atom lies at a depth of 0.0 Å for Nb and 0.4 Å for O", "bare_work_function_eV": 3.28}, "film": {"formula": "Ti2AlC", "space_group": "P6_3/mmc", "lattice_lengths_A": [3.052, 3.052, 13.682], "face": "(0001)", "cells_in_the_ending": 1, "outer_planes_before_relaxing": "Ti, C at 1.1 Å, Ti at 2.3 Å", "on_the_relaxed_bare_face": "each element's outermost atom lies at a depth of 0.0 Å for Ti, 1.1 Å for C and 4.6 Å for Al", "note": "The lattice lengths are the unstrained crystal's, and the bare levels the strained film's.", "bare_work_function_eV": 4.78}, "fit": "14 cells of Ti₂AlC(0001) on 2 of Nb₄O₅(101), with [10-10] along [1-1-1], in 108.9 Å² and 220 atoms; the film is strained by +0.9% and −4.4% in the plane and +1.1% along its normal", "values": {"work_of_separation_J_per_m2": 3.31, "shortest_distance_across_A": 1.98, "contact_potential_eV": 1.51}, "standard_errors": {"work_of_separation_J_per_m2": 0.11, "contact_potential_eV": 0.29, "shortest_distance_across_A": 0.02}, "definitions": {"work_of_separation_J_per_m2": "The energy to part the interface into two relaxed slabs, with the film still strained.", "shortest_distance_across_A": "The shortest distance between an atom of the substrate and one of the film.", "contact_potential_eV": "The film's work function less the substrate's, on the bare faces that join.", "standard_errors": "Rough allowances for tied endings, a field in a slab, charge in r²SCAN's bands or a semimetal's gap on the k-mesh. They aren't statistical, and leave out the method's own error."}, "search": ["the learned potential PET-MAD, with D3's dispersion, relaxed 64 placings of 4 pairs of endings, and has a work of separation of 3.79 J/m² for this one", "Nb₄O₅ ends, before relaxing and in one cell of its face, in Nb, O₄ at 0.8 Å, Nb₂ at 1.1 Å, Nb at 1.6 Å (the cut goes through a plane of Nb₂, and leaves it partly filled, with Nb)", "Ti₂AlC ends, before relaxing and in one cell of its face, in Ti, C at 1.1 Å, Ti at 2.3 Å"], "other_endings": ["in the same DFT with Nb₄O₅ ending in O, Nb at 0.4 Å, Nb₂ at 0.8 Å, O₄ at 1.1 Å (the cut goes through a plane of O₂, and leaves it partly filled, with O), which ranks 0.10 J/m² behind: contact potential +0.93 eV and work of separation 3.09 J/m², with a bare work function of 3.85 eV for Nb₄O₅ and Ti–O nearest across (its joined cell's furthest atom, of O, moved 1.30 Å; less sure, for a rearranged joined cell and a rearranged bare slab)", "another pair of endings ties with the first, in this ranking or in the potential's alone, so its values could have come first"], "bonding": "shortest distance across 1.98 Å (Ti–O, the film's atom first); contacts within 1.17 times their covalent radii and 0.7 Å of both atoms' shortest: Ti–O 14.7 per nm² at 1.98–2.43 Å, Ti–Nb 8.3 per nm² at 2.54–3.08 Å", "structure": {"cell_A": [[6.645, 8.197, 0.0], [-6.645, 8.197, 0.0], [0.0, 0.0, 38.4]], "symbols": "Nb O O O O Nb Nb Nb O O Nb Nb Nb O O O O Nb Nb O O O O Nb Nb Nb O O Nb Nb Nb O O O O Nb Nb O O O O Nb Nb Nb O O Nb Nb Nb O O O O Nb Nb O O O O Nb Nb Nb O O Nb Nb Nb O O O O Nb Nb O O O O Nb Nb Nb O O Nb Nb Nb O O O O Nb Nb O O O O Nb Nb Nb O O Nb Nb Nb O O O O Nb Al Ti C Ti Al Ti C Ti Al Ti C Ti Al Ti C Ti Al Ti C Ti Al Ti C Ti Al Ti C Ti Al Ti C Ti Al Ti C Ti Al Ti C Ti Al Ti C Ti Al Ti C Ti Al Ti C Ti Al Ti C Ti Al Ti C Ti Al Ti C Ti Al Ti C Ti Al Ti C Ti Al Ti C Ti Al Ti C Ti Al Ti C Ti Al Ti C Ti Al Ti C Ti Al Ti C Ti Al Ti C Ti Al Ti C Ti Al Ti C Ti Al Ti C Ti", "substrate_atoms": 108, "positions_from_the_learned_potential_A": [[-3.32, 11.9, 7.15], [-1.74, 10.92, 7.55], [5.12, 6.93, 7.65], [1.53, 6.92, 7.65], [1.74, 2.72, 7.55], [-5.34, 8.87, 8.14], [-1.3, 8.88, 8.14], [3.33, 6.14, 8.38], [0.0, 4.32, 8.96], [-3.32, 8.6, 8.51], [0.0, 6.44, 9.01], [1.86, 3.69, 9.48], [-1.85, 11.89, 9.49], [-1.43, 9.93, 9.93], [-1.94, 13.99, 9.86], [1.94, 5.8, 9.86], [-5.21, 9.93, 9.93], [0.0, 0.4, 10.71], [-3.32, 9.37, 10.73], [4.74, 8.07, 11.52], [-1.44, 12.18, 11.53], [1.44, 3.98, 11.53], [1.91, 8.07, 11.52], [1.37, 6.09, 11.84], [-1.36, 14.28, 11.85], [-3.32, 11.53, 12.29], [-0.0, 1.41, 12.64], [3.32, 5.5, 12.64], [-0.01, 3.55, 12.96], [-4.69, 8.99, 13.47], [-1.96, 9.01, 13.46], [5.22, 7.02, 13.78], [-1.91, 11.12, 13.76], [1.9, 2.9, 13.7], [1.43, 7.02, 13.77], [0.0, 5.77, 14.56], [3.3, 6.53, 14.63], [-1.92, 13.44, 15.41], [-1.47, 9.33, 15.57], [-5.36, 9.33, 15.44], [1.89, 5.23, 15.51], [1.3, 3.25, 15.62], [-1.58, 11.48, 15.77], [-3.37, 8.79, 16.1], [0.05, 7.17, 16.3], [-3.45, 10.91, 16.33], [0.0, 0.91, 17.06], [1.71, 6.38, 17.27], [4.87, 6.29, 17.24], [-1.82, 12.49, 17.78], [-1.22, 8.21, 18.42], [-4.66, 8.48, 17.72], [1.95, 4.74, 18.52], [0.24, 3.64, 17.86], [3.33, 11.9, 7.15], [-1.74, 2.72, 7.55], [-1.53, 6.93, 7.65], [-5.11, 6.92, 7.65], [1.74, 10.91, 7.55], [1.3, 8.87, 8.14], [5.35, 8.88, 8.14], [-3.32, 6.14, 8.38], [0.0, 12.52, 8.96], [3.33, 8.6, 8.51], [0.0, 14.64, 9.01], [1.86, 11.89, 9.48], [-1.85, 3.69, 9.49], [5.22, 9.93, 9.93], [-1.94, 5.79, 9.86], [1.94, 13.99, 9.86], [1.43, 9.93, 9.93], [0.0, 8.6, 10.71], [3.32, 9.37, 10.73], [-1.91, 8.07, 11.52], [-1.44, 3.99, 11.53], [1.44, 12.18, 11.53], [-4.74, 8.07, 11.52], [1.37, 14.28, 11.84], [-1.36, 6.09, 11.85], [3.32, 11.53, 12.29], [0.0, 9.6, 12.64], [-3.32, 5.5, 12.64], [-0.0, 11.76, 12.97], [1.97, 8.99, 13.46], [4.68, 8.99, 13.49], [-1.43, 7.04, 13.76], [-1.92, 2.91, 13.75], [1.89, 11.09, 13.68], [-5.22, 7.01, 13.77], [0.02, 13.97, 14.61], [-3.33, 6.54, 14.61], [-1.91, 5.25, 15.39], [5.17, 9.31, 15.56], [1.39, 9.32, 15.47], [1.93, 13.45, 15.58], [1.39, 11.47, 15.59], [-1.57, 3.26, 15.73], [3.29, 8.7, 16.3], [0.02, 15.24, 16.44], [3.22, 10.86, 16.3], [0.05, 9.25, 17.0], [-4.67, 6.44, 17.34], [-1.5, 6.19, 17.26], [-1.76, 4.16, 17.64], [4.79, 8.31, 18.02], [1.83, 8.46, 17.96], [2.09, 12.53, 18.47], [0.2, 12.03, 17.76], [-1.1, 8.23, 31.25], [-2.22, 6.89, 29.0], [-0.49, 6.71, 27.82], [-1.12, 8.28, 26.66], [-2.24, 6.92, 24.4], [-1.13, 8.29, 22.13], [-0.49, 6.74, 21.0], [-2.22, 6.96, 19.81], [-0.63, 11.16, 31.25], [-1.75, 9.82, 29.0], [-0.01, 9.64, 27.82], [-0.65, 11.21, 26.66], [-1.76, 9.85, 24.4], [-0.65, 11.17, 22.12], [-0.01, 9.6, 20.93], [-1.67, 9.77, 19.75], [2.22, 12.33, 31.25], [1.1, 10.99, 29.0], [2.84, 10.81, 27.82], [2.2, 12.38, 26.66], [1.09, 11.02, 24.4], [2.24, 12.34, 22.11], [2.91, 10.79, 20.83], [1.14, 10.98, 19.86], [-3.95, 7.06, 31.25], [1.57, 13.92, 29.0], [-3.33, 5.54, 27.82], [-3.97, 7.11, 26.66], [1.56, 13.95, 24.4], [-3.97, 7.12, 22.11], [-3.31, 5.53, 20.95], [1.56, 13.88, 19.9], [-3.48, 9.99, 31.25], [-4.6, 8.65, 29.0], [-2.86, 8.47, 27.82], [-3.5, 10.03, 26.66], [-4.61, 8.68, 24.4], [-3.49, 10.02, 22.11], [-2.89, 8.49, 20.91], [-4.71, 8.62, 19.69], [3.64, 4.72, 31.25], [2.52, 3.38, 29.0], [-2.39, 11.39, 27.82], [3.62, 4.76, 26.66], [2.51, 3.41, 24.4], [3.66, 4.74, 22.17], [-2.37, 11.37, 20.92], [2.48, 3.38, 19.9], [-0.15, 14.09, 31.25], [-1.27, 12.75, 29.0], [0.46, 12.56, 27.82], [-0.17, 14.13, 26.66], [-1.29, 12.78, 24.4], [-0.18, 14.12, 22.14], [0.45, 12.52, 21.02], [-1.3, 12.77, 19.78], [0.32, 0.62, 31.25], [5.84, 7.48, 29.0], [-5.71, 7.29, 27.82], [0.3, 0.67, 26.66], [5.83, 7.51, 24.4], [0.28, 0.65, 22.14], [-5.73, 7.29, 20.98], [5.8, 7.46, 19.77], [0.8, 3.55, 31.25], [-0.33, 2.21, 29.0], [1.41, 2.03, 27.82], [0.78, 3.59, 26.66], [-0.34, 2.24, 24.4], [0.74, 3.57, 22.19], [1.41, 2.01, 21.01], [-0.29, 2.19, 19.9], [1.27, 6.48, 31.25], [0.15, 5.14, 29.0], [1.89, 4.95, 27.82], [1.25, 6.52, 26.66], [0.14, 5.17, 24.4], [1.25, 6.56, 22.16], [1.89, 4.91, 21.16], [0.24, 5.21, 19.9], [1.75, 9.41, 31.25], [0.62, 8.07, 29.0], [2.36, 7.88, 27.82], [1.72, 9.45, 26.66], [0.61, 8.1, 24.4], [1.75, 9.44, 22.07], [2.38, 7.84, 20.89], [0.61, 8.03, 19.68], [4.12, 7.65, 31.25], [3.0, 6.31, 29.0], [4.73, 6.12, 27.82], [4.1, 7.69, 26.66], [2.98, 6.34, 24.4], [4.08, 7.69, 22.12], [4.73, 6.12, 21.01], [2.96, 6.16, 19.85], [4.59, 10.58, 31.25], [3.47, 9.24, 29.0], [5.21, 9.05, 27.82], [4.57, 10.62, 26.66], [3.46, 9.27, 24.4], [4.56, 10.63, 22.06], [5.17, 9.03, 20.95], [3.48, 9.11, 19.68], [-1.58, 5.31, 31.25], [-2.7, 3.97, 29.0], [-0.96, 3.78, 27.82], [-1.6, 5.35, 26.66], [-2.71, 4.0, 24.4], [-1.6, 5.35, 22.12], [-0.96, 3.81, 20.96], [-2.67, 4.09, 19.55]], "relaxed_positions_A": [[-3.32, 11.9, 7.15], [-1.74, 10.92, 7.55], [5.12, 6.93, 7.65], [1.53, 6.92, 7.65], [1.74, 2.72, 7.55], [-5.34, 8.87, 8.14], [-1.3, 8.88, 8.14], [3.33, 6.14, 8.38], [0.0, 4.32, 8.96], [-3.32, 8.6, 8.51], [0.0, 6.44, 9.01], [1.86, 3.69, 9.48], [-1.85, 11.89, 9.49], [-1.43, 9.93, 9.93], [-1.94, 13.99, 9.86], [1.94, 5.8, 9.86], [-5.21, 9.93, 9.93], [0.0, 0.4, 10.71], [-3.32, 9.37, 10.73], [4.74, 8.07, 11.52], [-1.44, 12.18, 11.53], [1.44, 3.98, 11.53], [1.91, 8.07, 11.52], [1.37, 6.09, 11.84], [-1.36, 14.28, 11.85], [-3.32, 11.53, 12.29], [0.0, 1.41, 12.64], [3.32, 5.5, 12.64], [-0.01, 3.56, 12.97], [-4.68, 9.0, 13.44], [-1.96, 9.02, 13.45], [5.23, 7.04, 13.78], [-1.9, 11.13, 13.76], [1.91, 2.89, 13.67], [1.44, 7.05, 13.77], [0.02, 5.8, 14.57], [3.32, 6.57, 14.65], [-1.93, 13.47, 15.4], [-1.45, 9.37, 15.55], [-5.29, 9.34, 15.43], [1.92, 5.25, 15.49], [1.32, 3.28, 15.57], [-1.61, 11.51, 15.77], [-3.36, 8.77, 16.15], [0.07, 7.2, 16.3], [-3.44, 10.92, 16.26], [0.05, 0.95, 17.06], [1.71, 6.39, 17.3], [4.92, 6.32, 17.26], [-1.95, 12.58, 17.82], [-1.26, 8.21, 18.37], [-4.67, 8.43, 17.68], [2.02, 4.72, 18.48], [0.32, 3.64, 17.79], [3.33, 11.9, 7.15], [-1.74, 2.72, 7.55], [-1.53, 6.93, 7.65], [-5.11, 6.92, 7.65], [1.74, 10.91, 7.55], [1.3, 8.87, 8.14], [5.35, 8.88, 8.14], [-3.32, 6.14, 8.38], [0.0, 12.52, 8.96], [3.33, 8.6, 8.51], [0.0, 14.64, 9.01], [1.86, 11.89, 9.48], [-1.85, 3.69, 9.49], [5.22, 9.93, 9.93], [-1.94, 5.79, 9.86], [1.94, 13.99, 9.86], [1.43, 9.93, 9.93], [0.0, 8.6, 10.71], [3.32, 9.37, 10.73], [-1.91, 8.07, 11.52], [-1.44, 3.99, 11.53], [1.44, 12.18, 11.53], [-4.74, 8.07, 11.52], [1.37, 14.28, 11.84], [-1.36, 6.09, 11.85], [3.32, 11.53, 12.29], [0.0, 9.6, 12.64], [-3.32, 5.5, 12.64], [-0.01, 11.78, 12.99], [1.98, 9.01, 13.44], [4.68, 9.01, 13.49], [-1.42, 7.05, 13.76], [-1.92, 2.94, 13.75], [1.88, 11.1, 13.7], [-5.22, 7.02, 13.77], [0.03, 13.98, 14.61], [-3.31, 6.56, 14.62], [-1.9, 5.27, 15.4], [5.19, 9.35, 15.56], [1.41, 9.36, 15.46], [2.02, 13.43, 15.49], [1.5, 11.48, 15.65], [-1.52, 3.3, 15.7], [3.31, 8.72, 16.32], [0.01, 15.32, 16.36], [3.28, 10.87, 16.29], [0.04, 9.29, 16.98], [-4.91, 6.38, 17.29], [-1.41, 6.19, 17.28], [-1.74, 4.18, 17.65], [4.81, 8.36, 17.99], [1.82, 8.48, 17.95], [2.03, 12.59, 18.35], [0.08, 12.01, 17.73], [-1.13, 8.24, 31.24], [-2.25, 6.9, 28.99], [-0.51, 6.71, 27.82], [-1.15, 8.28, 26.66], [-2.26, 6.93, 24.39], [-1.14, 8.27, 22.12], [-0.5, 6.71, 20.99], [-2.22, 6.93, 19.8], [-0.65, 11.17, 31.24], [-1.77, 9.83, 28.99], [-0.04, 9.64, 27.82], [-0.67, 11.21, 26.66], [-1.79, 9.86, 24.39], [-0.67, 11.15, 22.11], [-0.02, 9.59, 20.91], [-1.68, 9.76, 19.71], [2.2, 12.34, 31.24], [1.08, 11.0, 28.99], [2.81, 10.81, 27.82], [2.18, 12.38, 26.66], [1.06, 11.03, 24.39], [2.24, 12.32, 22.09], [2.89, 10.77, 20.76], [1.12, 10.99, 19.81], [-3.97, 7.07, 31.24], [1.55, 13.92, 28.99], [-3.36, 5.54, 27.82], [-3.99, 7.11, 26.66], [1.54, 13.95, 24.39], [-3.98, 7.1, 22.1], [-3.33, 5.51, 20.93], [1.56, 13.87, 19.87], [-3.5, 9.99, 31.24], [-4.62, 8.65, 28.99], [-2.88, 8.47, 27.82], [-3.52, 10.04, 26.66], [-4.63, 8.69, 24.39], [-3.51, 9.99, 22.09], [-2.91, 8.47, 20.9], [-4.73, 8.58, 19.67], [3.62, 4.73, 31.24], [2.5, 3.39, 28.99], [-2.41, 11.4, 27.82], [3.6, 4.77, 26.66], [2.49, 3.42, 24.39], [3.64, 4.71, 22.17], [-2.4, 11.34, 20.91], [2.45, 3.37, 19.86], [-0.18, 14.09, 31.24], [-1.3, 12.75, 28.99], [0.44, 12.57, 27.82], [-0.2, 14.14, 26.66], [-1.31, 12.78, 24.39], [-0.19, 14.09, 22.13], [0.44, 12.5, 20.99], [-1.35, 12.72, 19.8], [0.3, 0.63, 31.24], [5.82, 7.48, 28.99], [-5.73, 7.3, 27.82], [0.28, 0.67, 26.66], [5.81, 7.51, 24.39], [0.26, 0.62, 22.13], [-5.75, 7.27, 20.97], [5.81, 7.46, 19.77], [0.77, 3.55, 31.24], [-0.35, 2.21, 28.99], [1.39, 2.03, 27.82], [0.75, 3.6, 26.66], [-0.36, 2.24, 24.39], [0.74, 3.55, 22.18], [1.39, 1.98, 21.0], [-0.3, 2.19, 19.86], [1.25, 6.48, 31.24], [0.13, 5.14, 28.99], [1.86, 4.96, 27.82], [1.23, 6.53, 26.66], [0.11, 5.17, 24.39], [1.24, 6.54, 22.14], [1.87, 4.9, 21.12], [0.19, 5.18, 19.85], [1.72, 9.41, 31.24], [0.6, 8.07, 28.99], [2.34, 7.88, 27.82], [1.7, 9.45, 26.66], [0.59, 8.1, 24.39], [1.74, 9.42, 22.03], [2.37, 7.83, 20.88], [0.6, 8.0, 19.69], [4.1, 7.65, 31.24], [2.97, 6.31, 28.99], [4.71, 6.13, 27.82], [4.07, 7.7, 26.66], [2.96, 6.34, 24.39], [4.07, 7.67, 22.11], [4.73, 6.09, 21.02], [2.97, 6.15, 19.85], [4.57, 10.58, 31.24], [3.45, 9.24, 28.99], [5.19, 9.06, 27.82], [4.55, 10.62, 26.66], [3.44, 9.27, 24.39], [4.52, 10.6, 22.03], [5.17, 9.02, 20.93], [3.47, 9.06, 19.63], [-1.6, 5.31, 31.24], [-2.72, 3.97, 28.99], [-0.98, 3.79, 27.82], [-1.62, 5.35, 26.66], [-2.73, 4.0, 24.39], [-1.62, 5.33, 22.11], [-0.98, 3.78, 20.95], [-2.68, 4.09, 19.53]], "largest_force_eV_per_A": 0.071}, "run_times": ["structure search with the learned potential PET-MAD and D3 (220 atoms): 748 s on 16 vCPUs (AMD EPYC).", "r²SCAN+rVV10 relaxation of a slab in our DFT code, 5 runs (108 to 220 atoms): 241 to 1,584 s each on 16 vCPUs (Intel Xeon).", "r²SCAN+rVV10 single point of a slab in our DFT code, 2 runs (220 atoms): 401 to 662 s each on 60 vCPUs (Intel Xeon).", "r²SCAN+rVV10 single point of a slab in our DFT code, 3 runs (108 to 112 atoms): 79 to 262 s each on 16 vCPUs (AMD EPYC, Intel Xeon)."]}